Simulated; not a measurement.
{"formula": "ZrPd6Si4", "space_group": "P-6m2", "property": "band gap", "method": {"name": "HSE06, without phonons or spin–orbit coupling", "program": "dft", "known_error": "In our tests HSE06 closed several narrow gaps, of up to 0.3 eV, and an optical one of 0.75 eV. A zero can also be false where the real crystal has a lower symmetry."}, "values": {"band_gap_eV": 0.0}, "structure": {"cell": {"a": 7.123, "c": 3.735}, "sites": [["Zr", "1a", 0, 0, 0], ["Pd", "3j", 0.5345, 0.4655, 0], ["Pd", "3k", 0.1955, 0.8045, 0.5], ["Si", "1c", "1/3", "2/3", 0], ["Si", "3k", 0.8127, 0.1873, 0.5]], "relaxed_in": "r²SCAN", "starting_structure": "a calculated one from the Alexandria database"}, "ground_state": {"method": "r²SCAN", "program": "dft", "energy_above_hull_meV_per_atom": 33, "band_gap_eV": 0.0, "magnetic_order": "none"}, "run_times": {"this_property": ["HSE06 single point with band energies (11 atoms, 112 k-points, bands at 4 k-points): 63 s on 16 vCPUs (AMD EPYC)."]}}